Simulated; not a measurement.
{"formula": "BaLa2ZnO5", "space_group": "I4/mcm", "property": "relaxed structure and ground state", "method": {"name": "r²SCAN+rVV10", "program": "dft", "in_general": "The crystal is relaxed with density functional theory in a plane-wave PAW code, using r²SCAN+rVV10, with spin. That is r²SCAN, a meta-GGA functional, with the nonlocal rVV10 term for dispersion forces. DFT starts from a learned potential's guess (PET-MAD or PET-OMat) where that lies near the starting structure, and from the starting structure too where the guess goes far. A few collinear magnetic orders are tried wherever a moment survives, and the relaxation keeps the starting symmetry unless such an order lowers it. All this is at 0 K, for perfectly ordered crystals, without zero-point energy, spin–orbit coupling or a Hubbard U."}, "values": {"volume_Å3_per_atom": 15.16, "density_g_per_cm3": 6.82, "formation_energy_eV_per_atom": -3.135, "cohesive_energy_eV_per_atom": 6.09, "band_gap_eV": 3.54, "least_direct_gap_eV": 3.85, "magnetic_order": "none"}, "structure": {"cell": {"a": 6.875, "c": 11.543}, "sites": [["Ba", "4a", 0, 0, 0.25], ["La", "8h", 0.1738, 0.6738, 0], ["Zn", "4b", 0, 0.5, 0.25], ["O", "4c", 0, 0, 0], ["O", "16l", 0.1457, 0.6457, 0.3659]], "relaxed_in": "r²SCAN+rVV10", "starting_structure": "a measured one from the Crystallography Open Database", "before_relaxation": {"space_group": "I4/mcm", "cell": {"a": 6.91, "c": 11.598}, "sites": [["Ba", "4a", 0, 0, 0.25], ["La", "8h", 0.1737, 0.6737, 0], ["Zn", "4b", 0, 0.5, 0.25], ["O", "4c", 0, 0, 0], ["O", "16l", 0.1452, 0.6452, 0.3643]]}}, "measured": ["Measured at an unlisted temperature: a = 6.910 Å and c = 11.598 Å (Kaduk et al., Journal of Research of the National Institute of Standards and Technology, 1999; COD 6000290). The relaxed volume is 1.5% smaller. In the measured cell, the relaxed fractional coordinates put every atom within 0.02 Å of its measured place."], "notes_on_the_results": {"notes": ["Relaxed BaLa₂ZnO₅: space group I4/mcm, 18 atoms in the primitive cell, 15.16 Å³ per atom, 6.82 g/cm³", "Neighbours: Ba has 10 O (2 at 2.89 and 8 at 2.95 Å). La has 8 O (2 at 2.34, 2 at 2.54 and 4 at 2.69 Å). Zn has 4 O at 1.95 Å [ZnO₄ tetrahedron, angles 93 to 118°]. O1 has 4 La at 2.54 Å and 2 Ba at 2.89 Å. O2 has 1 Zn at 1.95 Å, 3 La (1 at 2.34 and 2 at 2.69 Å) and 2 Ba at 2.95 Å. The shortest La–Zn distance is 3.34 Å, La–La 3.38 Å, Ba–Zn 3.44 Å and Ba–La 3.85 Å.", "Formation energy: −3.135 eV per atom, from bcc Ba (space group Im-3m), double hcp La (space group P6_3/mmc), hcp Zn (space group P6_3/mmc) and O₂ molecules.", "Magnetism: no moments survive from a start with parallel spins.", "Band gap (r²SCAN+rVV10): 3.54 eV, indirect, from Γ to the zone-boundary point k = (0, 0, 1). The least direct gap is 3.85 eV, at a point near k = (0, 0, 0.47). Here k is in the reciprocal axes of the conventional cell."]}, "run_times": {"this_calculation": ["r²SCAN+rVV10 single point, 2 runs (18 atoms): 13 s (32 k-points, spin-polarised) and 14 s (144 k-points) on 4 vCPUs (Intel Xeon).", "r²SCAN+rVV10 relaxation (18 atoms, 32 k-points, 5 steps): 14 s on 4 vCPUs (Intel Xeon).", "r²SCAN+rVV10 single point with band energies (18 atoms, 32 k-points, bands at 42 k-points): 6 s on 16 vCPUs (AMD EPYC).", "r²SCAN+rVV10 single point with band energies, 2 runs (18 atoms, 32 k-points): 7 s (bands at 5 k-points) and 10 s (bands at 12 k-points) on 4 vCPUs (Intel Xeon).", "Together these used 5.5 vCPU-minutes."]}}